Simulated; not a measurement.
{"property": "adsorption energy", "adsorbate": "Mo(C6H6)2", "adsorbate_name": "bis(benzene)molybdenum", "adsorbate_formula": "C12H12Mo", "surface": "dried amorphous SiO₂, with strained, exposed Si and 1.4 free OH per nm²", "series": ["Adsorption of compounds of Mo on dried amorphous SiO₂, with strained, exposed Si and 1.4 free OH per nm², changing the ligands", "Adsorption of Mo(C6H6)2 on amorphous SiO₂, changing how the surface is ended"], "definition": "The energy of the slab with one adsorbate, less those of the relaxed clean slab and the free adsorbate, so that a negative one means binding. It has no zero-point, thermal or spin–orbit term.", "method": "Plane-wave PAW DFT, with a dipole correction and Gaussian smearing of 0.01 eV, extrapolated to none. r²SCAN+rVV10 relaxed the slabs at a cutoff of 570 eV with the Γ point. rev-vdW-DF2, RPBE-D3, HSE06-D3 and ωB97M-V are self-consistent single points on those structures, at 510 eV (570 for ωB97M-V). D3 is the dftd3 library's, with zero damping for RPBE and Becke–Johnson damping for HSE06. The free adsorbate is in a box, at Γ, relaxed from a conformer that the learned potential OrbMol chose. The DFT code's cutoffs are the middle of a smooth edge, and its single points have its search for lower electronic states. The slab's runs have no spin, and that with the adsorbate was tested for a magnetic state.", "slab": "The slab was cut from a glass that the learned potential PET-MAD-S 1.6 quenched from the melt, and that r²SCAN+rVV10 relaxed to zero stress. Its lower part is held, and the cut bonds there are capped with H or OH. That potential chose which silanols to condense, and annealed the top, and r²SCAN+rVV10 then chose among several forms. Its cell has 58 O, 29 Si and 8 H, and one adsorbate on one side, which is 0.69 per nm².", "search": "The learned potential PET-MAD with D3 and another learned potential proposed poses from 240 starts and 48 further moves. DFT took a few steps in 14 trials, and went on to relax 4. The search was for the whole molecule, and didn't look for its reactions, whose products may lie much lower. A further search with PET-MAD, from 80 more starts, let the molecule's ligands slip on its metal, and DFT's trials include its best whole poses. Starts were put in contact, so a barrier may lie between the gas and a structure here.", "known_errors": "Against 14 measured energies of small molecules on hydroxylated silica, r²SCAN+rVV10 failed our check. It missed them by 0.51 eV on average (95% of their mean), mostly binding too strongly, and changes between like cases by 0.30 eV (326%). The other methods' errors in the energies were 83% in rev-vdW-DF2, 78% in RPBE-D3, 101% in HSE06-D3 and 93% in ωB97M-V. All but one of those cases set a powder against the best site of a small patch of glass, which has deep hollows and strained Si. They leave out additions across a Si–O bond, by a rule made after the first results. On quartz, the one crystal, r²SCAN+rVV10's error was 5%. None of those adsorbates had Mo. In 76 adsorptions of molecules on silicon and, less often, its oxide and nitride, mostly weak ones, the mean differences from our values corrected to CCSD(T) were 8% (0.05 eV) for r²SCAN+rVV10, 10% for rev-vdW-DF2, 12% for ωB97M-V, 15% for RPBE-D3 and 17% for HSE06-D3. In 70 random cases, two searches that were at least as thorough as this one differed by over 0.05 eV in five (by up to 1.2 eV, or about 50%), and in a sixth only one of them found a minimum with the molecule whole. So a lower structure is missed in a few per cent or more. In 25 cases, 1.3 to 2 times the area moved the energy by 0.02 eV on average (1%), and 0.19 at most. In 27 cases on nine crystalline faces, a slab half as thick again moved it by 0.01 eV on average (1%) and 0.08 at most, but on rutile TiO₂(110) the thickness moved it by up to 0.3 eV (12%). ", "notes": ["This is one patch of 1.5 nm² of one glass, whose sites differ from each other and from other patches'. It has strained small rings, and hollows about 5 Å deep. Its two silanols are a vicinal pair, with no hydrogen bond. One top Si is strongly flattened, and may be unusually reactive.", "The energies here count from a higher, metastable form."], "in_r²SCAN+rVV10": {"geometry": {"about": "A bond here is a distance within 0.4 Å of the sum of two covalent radii, or 0.3 Å with H.", "binding": "Its Mo is bonded to 1 Si of the surface.", "bonds_to_the_surface": {"adsorbate Mo (which had bonds to 12 C) to surface Si (which had bonds to 4 O)": {"ang": [2.96], "bond_index_ICOBI": [0.49]}}, "height_of_its_lowest_C_over_the_outermost_O_ang": -0.17, "its_most_changed_bonds_free_and_adsorbed_ang": {"Mo–C": [[2.277, 2.372], [2.277, 2.358], [2.277, 2.345], [2.277, 2.342]], "C–C": [[1.417, 1.402], [1.417, 1.403], [1.417, 1.405], [1.417, 1.406]]}, "largest_move_in_the_slab_but_for_H_ang": {"O": 0.36}, "shortest_distance_to_its_periodic_images_ang": 6.06}, "parts_of_the_energy_eV": {"straining_the_slab": 1.5, "straining_the_adsorbate": 0.53, "between_its_periodic_images_without_the_slab": -0.01, "joining_the_two_in_those_shapes": -2.99}, "rVV10's_term_within_the_whole_eV": -0.61, "bader_charges_e": {"net_on_the_adsorbate's_atoms": 0.58, "at_its_closest_bonds_before_and_after": {"adsorbate Mo (which had bonds to 12 C)": [1.01, 1.05], "surface Si (which had bonds to 4 O)": [3.31, 2.85]}}, "dipole_of_the_free_adsorbate_debye": 0.0, "shift_of_the_vacuum_level_on_adsorption_eV": -1.57, "other_relaxed_structures": [{"binding": "No atom of it is within bonding distance of the surface, and it has no ordinary hydrogen bond.", "energy_from_the_same_zero_eV": -0.85}, {"binding": "Its Mo is bonded to 1 O and 1 Si of the surface. It has gone into one of the slab's bonds. Within the adsorbate 3 Mo–C bonds opened. Within the slab 1 Si–O bond opened.", "energy_from_the_same_zero_eV": -0.87}], "structure": {"about": "In Å, from the slab's nearest atom, with z along the outward normal.", "cell_ang": [[12.048, 0.0, 0.0], [-0.184, 12.041, 0.0], [0.0, 0.0, 31.0]], "adsorbate": ["Mo -1.19 -4.19 1.22", "C 0.92 -3.74 1.92", "C 0.05 -2.72 2.40", "C -0.73 -1.96 1.50", "C -0.59 -2.21 0.12", "C 0.28 -3.23 -0.36", "C 1.02 -4.01 0.54", "H 1.47 -4.34 2.63", "H -0.04 -2.56 3.47", "H -1.40 -1.18 1.85", "H -1.21 -1.67 -0.59", "H 0.33 -3.41 -1.42", "H 1.68 -4.79 0.18", "C -2.72 -5.95 0.76", "C -1.54 -6.50 1.29", "C -1.07 -6.02 2.54", "C -1.79 -5.02 3.24", "C -2.95 -4.44 2.68", "C -3.41 -4.91 1.44", "H -3.10 -6.31 -0.18", "H -1.01 -7.27 0.75", "H -0.16 -6.43 2.96", "H -1.41 -4.65 4.18", "H -3.48 -3.65 3.21", "H -4.29 -4.46 0.99"], "nearest_atoms_of_the_slab": ["H 0.00 0.00 0.00", "O -3.31 -2.48 -0.83", "O -4.11 -4.73 -1.47", "O 0.27 -8.63 -0.58", "O -1.71 -2.94 -2.50", "O 0.55 -4.57 -3.45", "O -1.61 -5.31 -1.96", "O 2.69 -6.91 -1.04", "Si -2.55 -3.94 -1.41", "Si -0.47 -5.77 -3.02", "Si -5.72 -4.36 -1.63", "Si 2.08 -4.14 -3.76", "O 0.23 0.93 0.00", "O -5.85 -2.82 -1.03", "O 2.15 -2.51 -3.67", "O 3.05 -4.83 -2.65", "Si 3.85 -6.03 -1.89", "O -0.20 -1.34 -3.99", "Si -1.56 -2.22 -3.91", "Si -0.41 -10.11 -0.97", "Si 1.44 -7.89 -1.54", "O -6.96 -5.31 -1.03", "O -2.19 1.64 -0.79", "Si -4.62 -1.68 -1.28", "O -4.38 -9.56 -0.37", "O -4.36 -0.15 -0.70", "O 0.52 -6.96 -2.48", "Si 1.40 -1.13 -4.14"]}}, "orbital_levels_from_the_vacuum_eV": {"about": "A thin slab's edges differ from a thick crystal's, and may be those of either face. An empty level within 1.2 eV of the vacuum is left out.", "r²SCAN+rVV10": {"clean_slab_over_the_whole_zone": {"highest_filled": -8.0, "lowest_empty": -2.19}, "free_adsorbate": {"highest_filled": -3.15, "lowest_empty": -1.27}, "with_the_adsorbate_on_the_mesh": {"highest_filled": -4.01, "lowest_empty": -1.56, "shares_of_those_on_the_adsorbate": [0.87, 0.96]}}, "HSE06": {"clean_slab_over_the_whole_zone": {"highest_filled": -8.93, "lowest_empty": -2.01}, "free_adsorbate": {"highest_filled": -3.77}, "with_the_adsorbate_on_the_mesh": {"highest_filled": -4.48, "lowest_empty": -1.24, "shares_of_those_on_the_adsorbate": [0.88, 0.96]}}}, "runs_below": "They are those on the slab with its adsorbate, and any that ran out of memory. The references' had like inputs, and are left out with their warnings. The first steps were stopped after six on purpose, which the DFT code can call a failure.", "run_times": ["relaxations with a learned potential, and not DFT (120 atoms): 71 s on one shared H100.", "search for poses with the learned potential PET-MAD-S 1.6.0 and D3, 2 runs (120 atoms): 1,243 to 2,076 s each on 16 vCPUs (AMD EPYC, Intel Xeon).", "r²SCAN+rVV10 first steps from several poses in the DFT code, 4 runs (120 atoms): 190 to 598 s each on 8 vCPUs (AMD EPYC, Intel Xeon).", "r²SCAN+rVV10 relaxation, 4 runs (120 atoms): 43 to 522 s each on 8 vCPUs (AMD EPYC, Intel Xeon).", "r²SCAN+rVV10 single point, 3 runs (120 atoms): 284 to 778 s each on 8 vCPUs (AMD EPYC, Intel Xeon).", "rev-vdW-DF2 and RPBE single points (120 atoms): 162 s on 8 vCPUs (Intel Xeon).", "HSE06 single point (120 atoms): 1,040 s on 8 vCPUs (Intel Xeon).", "run in the DFT code that needed more memory: 488 s on 8 vCPUs (AMD EPYC).", "ωB97M-V single point (120 atoms): 1,170 s on 16 vCPUs (Intel Xeon)."]}